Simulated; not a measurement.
{"formula": "Y2Cu2O5", "space_group": "Pna2_1", "property": "orbital make-up of the electronic states", "method": {"name": "r²SCAN, with Löwdin's projections of the states", "program": "our DFT code", "known_error": "In our tests on 61 crystals, our DFT code and VASP agreed within 0.05 eV on a centre and 1 point on a share nine times in ten, but another choice of orbitals often changes a share by 10 to 60% of itself, and typically moves a centre by 0.1 eV, or by 0.3 for an early metal's d and 0.7 for a metal's p."}, "notes": ["Our DFT code projects the states on free atoms' orbitals, made orthogonal by Löwdin's method, and our own script averages over energy, so counts and shares are approximate.", "A shell's centre is the mean energy of the middle 80% of its filled states, over all its element's atoms, and its marks are the means around their 10% and 90% points. Its count includes its share of the bonds, so a formally empty shell has one too.", "What a shell has below the lowest energy that is counted, as in the 2s bands of N, O and F, is left out, so its count can be short.", "Energies are from the valence-band top, and states are counted down to −12 eV. A shell may have gaps between its marks, so its centre is a mean and needn't be a level. Weight in a distant band can pull a mark far out, and the centre too.", "The shares of the highest filled and the lowest empty state are means over any states that are degenerate with them. Those within 0.3 eV can differ, since a flatter band nearby can outweigh that state.", "The rest of the states lies in shells that aren't named, such as most elements' outer s, or in no orbital, as between the atoms. Most metals' empty p shells aren't projected on, so their neighbours' counts and shares take in part of that weight.", "The d shell of Y is wide enough to take in part of the neighbours' states, so its weight in the filled states can be too high.", "The remaining notes are on the crystal's structure and ground state.", "r²SCAN can choose the wrong magnetic order, or give one to a crystal that really has none."], "caution": "The crystal's structure or ground state is in some doubt; see the notes after the results.", "structure": {"cell": {"a": 10.804, "b": 3.506, "c": 12.451}, "sites": [["Y", "4a", 0.0429, 0.2203, 0], ["Y", "4a", 0.2074, 0.2196, 0.328], ["Cu", "4a", 0.0116, 0.34, 0.7161], ["Cu", "4a", 0.2378, 0.1557, 0.6124], ["O", "4a", 0.075, 0.7265, 0.3545], ["O", "4a", 0.0725, 0.2776, 0.5666], ["O", "4a", 0.1248, 0.3466, 0.1641], ["O", "4a", 0.1753, 0.7233, 0.9742], ["O", "4a", 0.1768, 0.2165, 0.7624]], "relaxed_in": "r²SCAN", "starting_structure": "a measured one from the Crystallography Open Database"}, "values": {"filled_shells": {"Y 4d": {"electrons_per_atom": 1.2, "centre_eV": -3.61, "lower_mark_eV": -5.3, "upper_mark_eV": -1.5}, "Cu 3d": {"electrons_per_atom": 9.2, "centre_eV": -2.32, "lower_mark_eV": -4.7, "upper_mark_eV": -0.9}, "O 2p": {"electrons_per_atom": 5.0, "centre_eV": -3.11, "lower_mark_eV": -5.0, "upper_mark_eV": -1.0}}, "shares_within_0.3_eV_of_the_valence_band_top_percent": {"O 2p": 59, "Cu 3d": 35, "Y 4d": 2, "the rest": 4}, "shares_within_0.3_eV_of_the_conduction_band_bottom_percent": {"Cu 3d": 57, "O 2p": 33, "Y 4d": 4, "the rest": 5}, "shares_of_the_highest_filled_state_percent": {"O 2p": 62, "Cu 3d": 34, "Y 4d": 2, "the rest": 3}, "shares_of_the_lowest_empty_state_percent": {"Cu 3d": 59, "O 2p": 28, "Y 4d": 6, "the rest": 7}}, "ground_state": {"method": "r²SCAN", "program": "our DFT code", "energy_above_hull_meV_per_atom": 31, "magnetic_order": "antiferromagnetic"}, "notes_on_the_results": {"notes": ["The remaining notes are on the crystal's structure and ground state.", "Without a U, the gap in r²SCAN of a compound with moments on an open d shell can be several times too narrow."]}, "run_times": {"this_property": ["Our DFT code, r²SCAN single point with density of states (36 atoms, 63 k-points, 400-point k-mesh for the density of states, spin-polarised): 4.3 min on 16 vCPUs (AMD EPYC)."]}}